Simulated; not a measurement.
{"material": "ZnO with Na on 16.7% of the cation sites and B on 16.7% of the cation sites, stress-free", "series": ["ZnO with n Na on cation sites and n B on cation sites, in a cell of 48 formula units, stress-free: the number n changes", "ZnO with 8 Na on cation sites and 8 X on cation sites, in a cell of 48 formula units, stress-free: the element X changes"], "method": "Plane-wave PAW DFT in our DFT code, with static nuclei, in a neutral periodic cell of 48 formula units, Zn32Na8B8O48. Structures were searched with the learned potential PET-MAD, which also proposed the steps, and relaxed on r²SCAN+rVV10's forces at the k-point (¼, ¼, ¼). Values in r²SCAN, PBEsol and LDA are each relaxed again in that functional, on its own lattice, and HSE06's are single points on the r²SCAN+rVV10 structures. Energies, gaps and charges are taken on four k-points that include Γ, after a search for lower electronic states, which also tries spin in the main method, and in the others if the gap is narrow. A gap is between the last filled and the first empty level there, a defect's included. The smooth cutoff is centred at 570 eV, or 510 eV in HSE06. The cell's size and c/a are free, and it keeps its hexagonal or cubic shape. The cations are in one fixed quasi-random arrangement. Coordinations are Hoppe's effective ones, with their weighted bond lengths. The layered structure is the wurtzite's own cell, relaxed with each column's mean buckling held at zero, so it needn't be a minimum. Rock salt and zinc blende have a quasi-random arrangement of their own. Two cells' levels are lined up by the mean electrostatic potential at their O atoms. There is no vibrational, surface or interface energy.", "known_errors": ["The checks against measurements give mean differences, for r²SCAN+rVV10 unless another method is named. Our marks were set beforehand. A value's is in brackets, and changes between compositions or stresses have to be within 50% of their size, with 80% going the right way.", "The lattice constant a, against AlScN and GaScN films: 0.8% off on 13 values (mark 1%); the changes are 31% off; 9 of 9 go the right way. This met our marks.", "The ratio c/a, against AlScN, AlBN, GaScN and ZnMgO films: 0.9% off on 20 values (mark 1.5%); the changes are 33% off; 12 of 12 go the right way. This met our marks.", "The HSE06 gap, against AlScN, AlBN, AlYN and ZnMgO films: 12% off on 13 values (mark 10%); the changes are 39% off; 7 of 8 go the right way. This missed our marks.", "The dopant's share past which rock salt is lower than wurtzite, against where it first appears in films: 33% off on 4 values (mark 25%). This missed our marks. It's 49% against 35 to 40% in AlScN, 37% against 58% in ZnMgO, and 19% against 30% in AlCrN.", "Other dopants weren't checked, nor the effects of vacancies or strain.", "VASP's r²SCAN+rVV10 differs by 1% on 7 energies (of 339 meV per formula unit on average).", "In undoped crystals, on 33 energies (of 350 meV per formula unit on average), the differences from the RPA are 3% for r²SCAN+rVV10, 5% for r²SCAN, 9% for PBEsol, 6% for LDA and 4% for HSE06.", "A doped cell's stress-free phases are searched twice, the second time harder. So a lower form may remain.", "Another quasi-random arrangement of the dopants changed 36 energies between phases by 5% on average, and 27 meV per formula unit at most."], "energy_over_the_wurtzite_phase_meV_per_formula_unit": {"zinc blende": {"r²SCAN+rVV10": 12.7, "r²SCAN": 15.4, "PBEsol": 7.2, "LDA": 1.9, "HSE06": 17.8, "methods_agree_on_the_sign": "too close to tell"}}, "lowest_of_these": {"r²SCAN+rVV10": "wurtzite", "r²SCAN": "wurtzite", "PBEsol": "wurtzite", "LDA": "wurtzite or zinc blende (within 2 meV)", "HSE06": "wurtzite"}, "changes": {"from": "ZnO, stress-free", "the zinc blende phase's energy over the wurtzite phase's, in meV per formula unit": {"r²SCAN+rVV10": -4.7, "r²SCAN": -2.6, "PBEsol": -6.8, "LDA": -11.3, "HSE06": -5.1, "methods_agree_on_the_sign": "yes"}, "the wurtzite phase's gap, in eV": {"r²SCAN+rVV10": 0.06, "r²SCAN": 0.03, "PBEsol": 0.1, "LDA": 0.11, "HSE06": -0.09, "methods_agree_on_the_sign": "no"}, "the wurtzite phase's last filled and first empty levels, in eV": {"HSE06": [0.66, 0.58]}}, "phases": {"wurtzite": {"search": "PET-MAD relaxed 51 starts, of which 51 kept this phase, and r²SCAN+rVV10 refined 3.", "r²SCAN+rVV10": {"a_A": 3.196, "c_A": 5.113, "c_over_a": 1.6, "mean_u": 0.3753, "least_and_most_buckling_of_a_column_A": [0.25, 1.21], "volume_per_cation_site_A3": 22.61, "by_element": {"Zn": {"coordination": 3.7, "bond_A": 1.956, "bader_charge_e": 1.29}, "Na": {"coordination": 4.0, "bond_A": 2.216, "bader_charge_e": 0.86}, "B": {"coordination": 3.1, "bond_A": 1.406, "bader_charge_e": 2.42}, "O": {"coordination": 2.3, "bond_A": 1.671, "bader_charge_e": -1.41}}}, "r²SCAN": {"a_A": 3.209, "c_A": 5.142}, "PBEsol": {"a_A": 3.205, "c_A": 5.15}, "LDA": {"a_A": 3.158, "c_A": 5.073}, "gap_eV": {"r²SCAN+rVV10": 1.27, "r²SCAN": 1.29, "PBEsol": 0.82, "LDA": 0.92, "HSE06": 2.48}}, "layered hexagonal (held flat)": {"not_found": "In r²SCAN+rVV10 it distorted past our own limit of 0.40 Å rms. It ended 0.51 Å rms from that lattice's sites. That end lies at +116.1 meV per formula unit from the wurtzite phase."}, "rock salt": {"search": "PET-MAD relaxed 27 starts, of which 0 kept this phase, and r²SCAN+rVV10 refined 2.", "not_found": "In r²SCAN+rVV10 it distorted past our own limit of 0.40 Å rms. It ended 0.54 Å rms from that lattice's sites. That end lies at +87.5 meV per formula unit from the wurtzite phase."}, "zinc blende": {"search": "PET-MAD relaxed 59 starts, of which 59 kept this phase, and r²SCAN+rVV10 refined 4.", "r²SCAN+rVV10": {"a_A": 4.474, "volume_per_cation_site_A3": 22.38, "by_element": {"Zn": {"coordination": 3.8, "bond_A": 1.96, "bader_charge_e": 1.28}, "B": {"coordination": 3.3, "bond_A": 1.43, "bader_charge_e": 2.41}, "Na": {"coordination": 3.8, "bond_A": 2.193, "bader_charge_e": 0.86}, "O": {"coordination": 2.4, "bond_A": 1.695, "bader_charge_e": -1.4}}}, "r²SCAN": {"a_A": 4.49}, "PBEsol": {"a_A": 4.489}, "LDA": {"a_A": 4.427}, "gap_eV": {"r²SCAN+rVV10": 1.33, "r²SCAN": 1.35, "PBEsol": 0.88, "LDA": 0.98, "HSE06": 2.57}, "last_filled_and_first_empty_levels'_shifts_from_the_wurtzite_phase_eV": {"HSE06": [-0.14, -0.05]}}}, "r²SCAN+rVV10_structure_of_the_wurtzite_phase": {"cell_A": [[9.587, 0.0, 0.0], [0.0, 11.07, 0.0], [0.0, 0.0, 10.226]], "fractional_positions": {"Zn": "0.9954 0.9874 0.0067; 0.1829 0.2566 0.0001; 0.0158 0.1571 0.2494; 0.9913 0.9952 0.4999; 0.1791 0.2416 0.5067; 0.0098 0.1608 0.7588; 0.1773 0.4202 0.7345; 0.9957 0.6547 0.2315; 0.1636 0.8973 0.2427; 0.0213 0.5054 0.4922; 0.9901 0.6659 0.7472; 0.1554 0.9029 0.7466; 0.3399 0.1620 0.2369; 0.4965 0.4297 0.2465; 0.5000 0.2407 0.5059; 0.3202 0.5175 0.0093; 0.4860 0.7405 0.0034; 0.4941 0.9188 0.2382; 0.4815 0.7558 0.4789; 0.4980 0.9094 0.7474; 0.8451 0.2594 0.0106; 0.6702 0.1758 0.2462; 0.6578 0.0084 0.5035; 0.8431 0.2462 0.5065; 0.6616 0.1872 0.7628; 0.8433 0.4161 0.7396; 0.6805 0.4945 0.0196; 0.8128 0.9113 0.2508; 0.6260 0.5021 0.5099; 0.8117 0.7511 0.5039; 0.6631 0.6729 0.7500; 0.8207 0.9277 0.7564", "Na": "0.1815 0.4275 0.2497; 0.3235 0.0035 0.9722; 0.3181 0.9890 0.4977; 0.3576 0.1712 0.7578; 0.5127 0.4449 0.7798; 0.3207 0.6814 0.7289; 0.6459 0.0268 0.9857; 0.8120 0.7419 0.9942", "B": "0.0014 0.4960 0.9474; 0.1784 0.7565 0.0070; 0.1006 0.7642 0.4980; 0.5006 0.2796 0.0191; 0.3821 0.6572 0.2583; 0.3309 0.4594 0.5150; 0.8912 0.3951 0.2735; 0.7128 0.6338 0.2734", "O": "0.9906 0.9890 0.1992; 0.1700 0.2449 0.1857; 0.0103 0.1610 0.4414; 0.2044 0.4243 0.4605; 0.9972 0.9984 0.6892; 0.1633 0.2551 0.6952; 0.0101 0.1652 0.9539; 0.1340 0.4356 0.9446; 0.9655 0.4823 0.2104; 0.1359 0.7449 0.1383; 0.0162 0.6775 0.4333; 0.1332 0.8700 0.4344; 0.0095 0.5023 0.6794; 0.1286 0.7509 0.6297; 0.9919 0.6170 0.9329; 0.1389 0.8596 0.9392; 0.3183 0.9930 0.1933; 0.5091 0.2667 0.1735; 0.3407 0.1766 0.4259; 0.4563 0.4339 0.4433; 0.3205 0.9834 0.7151; 0.5251 0.2781 0.6790; 0.3818 0.2140 0.9715; 0.4903 0.4125 0.9973; 0.3515 0.5465 0.1952; 0.4619 0.7413 0.1928; 0.3442 0.6690 0.3852; 0.5146 0.9152 0.4259; 0.3366 0.4969 0.6421; 0.5179 0.7516 0.6584; 0.2784 0.6805 0.9507; 0.5015 0.8911 0.9321; 0.6627 0.0103 0.1959; 0.8483 0.2873 0.2090; 0.6754 0.1776 0.4351; 0.8724 0.4040 0.4093; 0.6583 0.0193 0.6963; 0.8437 0.2485 0.6980; 0.6429 0.2356 0.9634; 0.8752 0.4277 0.9436; 0.6680 0.5303 0.2110; 0.8002 0.7191 0.2163; 0.6822 0.6460 0.4069; 0.8244 0.9138 0.4426; 0.7005 0.5142 0.6735; 0.8318 0.7576 0.6910; 0.6223 0.6326 0.9271; 0.8322 0.9273 0.9388"}}, "run_times": ["one phase's search with PET-MAD, and its r²SCAN+rVV10 relaxations in our DFT code, 6 runs (96 atoms): 155 to 536 s each on 8 vCPUs (AMD EPYC 9755, Intel Xeon).", "one route's r²SCAN+rVV10 relaxations and elastic bands in our DFT code, with starts and steps from PET-MAD (96 atoms): 5,546 s on 8 vCPUs (AMD EPYC 9755).", "r²SCAN+rVV10 single points in our DFT code, with a search for lower electronic states and Bader charges (96 atoms): 575 s on 8 vCPUs (AMD EPYC 9755).", "the phases, bands and saddle relaxed again in r²SCAN, in our DFT code, with steps from PET-MAD (96 atoms): 3,426 s on 8 vCPUs (AMD EPYC 9755).", "r²SCAN single points in our DFT code, with a search for lower electronic states (96 atoms): 94 s on 8 vCPUs (AMD EPYC 9755).", "the phases, bands and saddle relaxed again in PBEsol, in our DFT code, with steps from PET-MAD (96 atoms): 3,101 s on 8 vCPUs (AMD EPYC 9755).", "PBEsol single points in our DFT code, with a search for lower electronic states (96 atoms): 54 s on 8 vCPUs (AMD EPYC 9755).", "the phases, bands and saddle relaxed again in LDA, in our DFT code, with steps from PET-MAD (96 atoms): 3,065 s on 8 vCPUs (AMD EPYC 9755).", "LDA single points in our DFT code, with a search for lower electronic states (96 atoms): 78 s on 8 vCPUs (AMD EPYC 9755).", "HSE06 single points in our DFT code, with a search for lower electronic states (96 atoms): 29 s on one H100."]}